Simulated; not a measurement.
{"series": "on hydroxylated wurtzite ZnO(10-10), with 3.0 terminal OH, 3.0 bridging OH and 3.0 H₂O per nm²: SiH₂L₂ binds at O–H and loses L as HL", "what_changes": "the ligand L", "about": "These values are gathered from the members' own records, and the series may have further members that aren't given here. A pair of members is compared in the methods that have both. The methods disagree on it if two put it in opposite orders, each by more than any stated margin, and it's otherwise too close to tell if one is within that margin. Signs are counted likewise. A percentage is null where the mean size is within the margin. Agreement between methods doesn't show that they're right.", "quantities": [{"quantity": "the saddle's energy from the gas, in eV", "methods_and_checks": ["Plane-wave PAW DFT on slabs in the DFT code, with no zero-point terms. A learned potential proposed the structures, r²SCAN+rVV10 converged them, and any other method is a single point on those. This sort of step missed our check against measurements. Against 4 measured apparent activation energies, of silanes with silica's OH and of water with Al–CH₃, with zero-point terms added, r²SCAN+rVV10 was off by 0.27 eV on average (31% of their mean size), and too low in 2. On the same structures the error was 0.26 eV (30%) in HSE06-D3(BJ), 0.28 eV (33%) in rev-vdW-DF2, 0.48 eV (56%) in RPBE. Of 5 differences over 0.3 eV between those cases, r²SCAN+rVV10 had the right sign in 3, and was off by 0.45 eV (55%) on average. One reference was measured in supercritical CO₂, and one is our slope through two measured rates. No barrier of a metal precursor, or on a nitride, was checked. As a rough test of energies, one molecule's ligand exchanges in r²SCAN+rVV10 released this share of a whole cycle's measured heat, which includes the film's condensation: 72% for Al₂O₃. RPBE has no dispersion term, so can put a state that dispersion binds, as it does a large adsorbed molecule, far too high. The methods' agreement is therefore also counted without it."], "members": [{"member": "Cl", "note": "Its own record lists a doubt.", "r²SCAN+rVV10": -0.23, "HSE06-D3(BJ)": -0.25, "rev-vdW-DF2": -0.13, "RPBE": 0.76, "ωB97M-V": -0.23}, {"member": "NEt₂", "note": "Its own record lists a doubt. Its largest rise ends at a product far above its lowest.", "r²SCAN+rVV10": -0.59, "HSE06-D3(BJ)": -0.53, "rev-vdW-DF2": -0.37, "RPBE": 1.18}], "agreement": {"margin": 0.03, "all methods but RPBE": {"on_each_member's_sign": {"agree": 2, "disagree": 0}, "on_each_pair's_order": {"agree": 1, "disagree": 0}}, "all methods": {"on_each_member's_sign": {"agree": 0, "disagree": 2}, "on_each_pair's_order": {"agree": 0, "disagree": 1}}, "HSE06-D3(BJ) against r²SCAN+rVV10": {"on_each_member's_sign": {"agree": 2, "disagree": 0}, "on_each_pair's_order": {"agree": 1, "disagree": 0}, "mean_difference": 0.02, "mean_absolute_difference_as_percent_of_the_mean_size": 9.8, "mean_absolute_difference_in_changes_between_members_as_percent_of_their_mean_size": 22.2}, "rev-vdW-DF2 against r²SCAN+rVV10": {"on_each_member's_sign": {"agree": 2, "disagree": 0}, "on_each_pair's_order": {"agree": 1, "disagree": 0}, "mean_difference": 0.16, "mean_absolute_difference_as_percent_of_the_mean_size": 39.0, "mean_absolute_difference_in_changes_between_members_as_percent_of_their_mean_size": 33.3}, "RPBE against r²SCAN+rVV10": {"on_each_member's_sign": {"agree": 0, "disagree": 2}, "on_each_pair's_order": {"agree": 0, "disagree": 1}, "mean_difference": 1.38, "mean_absolute_difference_as_percent_of_the_mean_size": 336.6, "mean_absolute_difference_in_changes_between_members_as_percent_of_their_mean_size": 216.7}}}, {"quantity": "the adsorption energy, in eV", "methods_and_checks": ["Plane-wave PAW DFT on slabs in the DFT code, with no zero-point terms. A learned potential proposed the structures, r²SCAN+rVV10 converged them, and any other method is a single point on those. This sort of step missed our check against measurements. Against 4 measured apparent activation energies, of silanes with silica's OH and of water with Al–CH₃, with zero-point terms added, r²SCAN+rVV10 was off by 0.27 eV on average (31% of their mean size), and too low in 2. On the same structures the error was 0.26 eV (30%) in HSE06-D3(BJ), 0.28 eV (33%) in rev-vdW-DF2, 0.48 eV (56%) in RPBE. Of 5 differences over 0.3 eV between those cases, r²SCAN+rVV10 had the right sign in 3, and was off by 0.45 eV (55%) on average. One reference was measured in supercritical CO₂, and one is our slope through two measured rates. No barrier of a metal precursor, or on a nitride, was checked. As a rough test of energies, one molecule's ligand exchanges in r²SCAN+rVV10 released this share of a whole cycle's measured heat, which includes the film's condensation: 72% for Al₂O₃. RPBE has no dispersion term, so can put a state that dispersion binds, as it does a large adsorbed molecule, far too high. The methods' agreement is therefore also counted without it."], "members": [{"member": "Cl", "note": "Its own record lists a doubt.", "r²SCAN+rVV10": -1.1, "HSE06-D3(BJ)": -1.12, "rev-vdW-DF2": -0.8, "RPBE": 0.28, "ωB97M-V": -1.09}, {"member": "NEt₂", "note": "Its own record lists a doubt. Its largest rise ends at a product far above its lowest.", "r²SCAN+rVV10": -0.89, "HSE06-D3(BJ)": -0.85, "rev-vdW-DF2": -0.69, "RPBE": 0.63}], "agreement": {"margin": 0.03, "all methods but RPBE": {"on_each_member's_sign": {"agree": 2, "disagree": 0}, "on_each_pair's_order": {"agree": 1, "disagree": 0}}, "all methods": {"on_each_member's_sign": {"agree": 0, "disagree": 2}, "on_each_pair's_order": {"agree": 1, "disagree": 0}}, "HSE06-D3(BJ) against r²SCAN+rVV10": {"on_each_member's_sign": {"agree": 2, "disagree": 0}, "on_each_pair's_order": {"agree": 1, "disagree": 0}, "mean_difference": 0.01, "mean_absolute_difference_as_percent_of_the_mean_size": 3.0, "mean_absolute_difference_in_changes_between_members_as_percent_of_their_mean_size": 28.6}, "rev-vdW-DF2 against r²SCAN+rVV10": {"on_each_member's_sign": {"agree": 2, "disagree": 0}, "on_each_pair's_order": {"agree": 1, "disagree": 0}, "mean_difference": 0.25, "mean_absolute_difference_as_percent_of_the_mean_size": 25.1, "mean_absolute_difference_in_changes_between_members_as_percent_of_their_mean_size": 47.6}, "RPBE against r²SCAN+rVV10": {"on_each_member's_sign": {"agree": 0, "disagree": 2}, "on_each_pair's_order": {"agree": 1, "disagree": 0}, "mean_difference": 1.45, "mean_absolute_difference_as_percent_of_the_mean_size": 145.7, "mean_absolute_difference_in_changes_between_members_as_percent_of_their_mean_size": 66.7}}}, {"quantity": "the reaction energy, in eV", "methods_and_checks": ["Plane-wave PAW DFT on slabs in the DFT code, with no zero-point terms. A learned potential proposed the structures, r²SCAN+rVV10 converged them, and any other method is a single point on those. This sort of step missed our check against measurements. Against 4 measured apparent activation energies, of silanes with silica's OH and of water with Al–CH₃, with zero-point terms added, r²SCAN+rVV10 was off by 0.27 eV on average (31% of their mean size), and too low in 2. On the same structures the error was 0.26 eV (30%) in HSE06-D3(BJ), 0.28 eV (33%) in rev-vdW-DF2, 0.48 eV (56%) in RPBE. Of 5 differences over 0.3 eV between those cases, r²SCAN+rVV10 had the right sign in 3, and was off by 0.45 eV (55%) on average. One reference was measured in supercritical CO₂, and one is our slope through two measured rates. No barrier of a metal precursor, or on a nitride, was checked. As a rough test of energies, one molecule's ligand exchanges in r²SCAN+rVV10 released this share of a whole cycle's measured heat, which includes the film's condensation: 72% for Al₂O₃. RPBE has no dispersion term, so can put a state that dispersion binds, as it does a large adsorbed molecule, far too high. The methods' agreement is therefore also counted without it."], "members": [{"member": "Cl", "note": "Its own record lists a doubt.", "r²SCAN+rVV10": -0.47, "HSE06-D3(BJ)": -0.5, "rev-vdW-DF2": -0.37, "RPBE": 0.09, "ωB97M-V": -0.52}, {"member": "NEt₂", "note": "Its own record lists a doubt. Its largest rise ends at a product far above its lowest.", "r²SCAN+rVV10": -1.02, "HSE06-D3(BJ)": -1.01, "rev-vdW-DF2": -0.83, "RPBE": -0.22}], "agreement": {"margin": 0.03, "all methods but RPBE": {"on_each_member's_sign": {"agree": 2, "disagree": 0}, "on_each_pair's_order": {"agree": 1, "disagree": 0}}, "all methods": {"on_each_member's_sign": {"agree": 1, "disagree": 1}, "on_each_pair's_order": {"agree": 1, "disagree": 0}}, "HSE06-D3(BJ) against r²SCAN+rVV10": {"on_each_member's_sign": {"agree": 2, "disagree": 0}, "on_each_pair's_order": {"agree": 1, "disagree": 0}, "mean_difference": -0.01, "mean_absolute_difference_as_percent_of_the_mean_size": 2.7, "mean_absolute_difference_in_changes_between_members_as_percent_of_their_mean_size": 7.3}, "rev-vdW-DF2 against r²SCAN+rVV10": {"on_each_member's_sign": {"agree": 2, "disagree": 0}, "on_each_pair's_order": {"agree": 1, "disagree": 0}, "mean_difference": 0.145, "mean_absolute_difference_as_percent_of_the_mean_size": 19.5, "mean_absolute_difference_in_changes_between_members_as_percent_of_their_mean_size": 16.4}, "RPBE against r²SCAN+rVV10": {"on_each_member's_sign": {"agree": 1, "disagree": 1}, "on_each_pair's_order": {"agree": 1, "disagree": 0}, "mean_difference": 0.68, "mean_absolute_difference_as_percent_of_the_mean_size": 91.3, "mean_absolute_difference_in_changes_between_members_as_percent_of_their_mean_size": 43.6}}}]}